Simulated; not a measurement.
{"formula": "Y6Ru2Al", "space_group": "Immm", "property": "electric field gradients and quadrupole couplings", "method": {"name": "r²SCAN", "program": "dft", "known_error": "In our tests on 74 crystals, 83 quadrupole couplings of various elements lay typically 10% from the measured ones, and within 25% four times in five, though small ones can be far off."}, "notes": ["The gradients are for atoms at rest. Vzz is the tensor's principal value of largest size. A coupling is the size of eQVzz/h, for the isotope's tabulated quadrupole moment Q (Stone, IAEA, INDC(NDS)-0833, 2021). A site's number counts its element's sites in the structure's order."], "structure": {"cell": {"a": 9.359, "b": 9.495, "c": 10.36}, "sites": [["Y", "8l", 0, 0.3029, 0.2411], ["Y", "8m", 0.1857, 0, 0.1713], ["Y", "8n", 0.2823, 0.3191, 0], ["Ru", "4g", 0, 0.1836, 0], ["Ru", "4i", 0, 0, 0.3752], ["Al", "2b", 0, 0.5, 0.5], ["Al", "2d", 0.5, 0, 0.5]], "relaxed_in": "r²SCAN", "starting_structure": "a calculated one from the Alexandria database"}, "values": {"sites": {"Y1": {"Vzz_1e21_V_per_m2": 6.22, "asymmetry": 0.26}, "Y2": {"Vzz_1e21_V_per_m2": -1.51, "asymmetry": 0.07}, "Y3": {"Vzz_1e21_V_per_m2": -6.69, "asymmetry": 0.08}, "Ru1": {"Vzz_1e21_V_per_m2": 8.78, "asymmetry": 0.71, "isotope": "101Ru", "quadrupole_coupling_size_MHz": 97.7, "highest_NQR_line_MHz": 27.1}, "Ru2": {"Vzz_1e21_V_per_m2": -2.44, "asymmetry": 0.69, "isotope": "101Ru", "quadrupole_coupling_size_MHz": 27.1, "highest_NQR_line_MHz": 7.55}, "Al1": {"Vzz_1e21_V_per_m2": -1.24, "asymmetry": 0.08, "Vzz_axis": "along c", "isotope": "27Al", "quadrupole_coupling_size_MHz": 4.41, "highest_NQR_line_MHz": 1.32}, "Al2": {"Vzz_1e21_V_per_m2": 0.78, "asymmetry": 0.28, "Vzz_axis": "along c", "isotope": "27Al", "quadrupole_coupling_size_MHz": 2.78, "highest_NQR_line_MHz": 0.822}}}, "ground_state": {"method": "r²SCAN", "program": "dft", "energy_above_hull_meV_per_atom": 22, "magnetic_order": "none"}, "notes_on_the_results": {"notes": ["By Löwdin's projections, Al1's p orbital along the axis of Vzz holds 0.97 electrons, and the two across it 0.90 each on average; Al2's p orbital along the axis of Vzz holds 0.86 electrons, and the two across it 0.86 each on average. These counts move charge from anions to cations, so they compare only between sites with like neighbours, and to about 0.03 electron. In our tests an imbalance of under 0.2 electron followed the gradient poorly.", "At Y1, Y2, Y3, Ru1 and Ru2, a coarser mesh of k-points may change the gradient by up to a quarter, or by 0.04 × 10²¹ V/m² where it is small."]}, "run_times": {"this_property": ["r²SCAN single point with electric field gradients, 2 runs (18 atoms): 18 s (192 k-points) and 32 s (432 k-points) on 16 vCPUs (Intel Xeon).", "r²SCAN single point (18 atoms, 192 k-points): 34 s on 16 vCPUs (Intel Xeon).", "Together these used 22 vCPU-minutes."]}}